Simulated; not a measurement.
{"series": "Rh on C's site in 4H-SiC, at each charge, as a scatterer of heat", "what_changes": "the charge", "about": "These values are gathered from the members' own records, and the series may have further members that aren't given here. A pair of members is compared in the methods that have both. The methods disagree on it if two put it in opposite orders, each by more than any stated margin, and it's otherwise too close to tell if one is within that margin. Signs are counted likewise. A percentage is null where the mean size is within the margin. Agreement between methods doesn't show that they're right.", "quantities": [{"quantity": "the thermal resistivity that 1e20 defects per cm³ add at 300 K, in m K/kW", "methods_and_checks": ["Each value is from VASP's force constants in that method, our T-matrix for one defect, and phono3py's Boltzmann equation, with our own sum over the three lowest branches. HSE06 and PBEsol take part of their force constants from r²SCAN, so the three aren't independent. Scattering by free carriers is left out, and for dopants that give them the measured added resistivity is typically four times r²SCAN's. For other impurities r²SCAN's is typically off by a factor of 1.6, either way. Both missed our pass mark of 1.5. Defects nearly always lower the conductivity, so the tally of signs says little here."], "members": [{"member": "a charge of +1", "note": "It's at 2a (0, 0, 0.1874).", "r²SCAN": 5.7, "HSE06": 5.3, "PBEsol": 5.98}, {"member": "a charge of −1", "note": "It's at 2a (0, 0, 0.1874). In r²SCAN the guest has moved 0.6 Å off the site of the C that it replaces, so it isn't a plain substitution.", "r²SCAN": 5.16, "HSE06": 5.1, "PBEsol": 5.59}], "agreement": {"all methods": {"on_each_member's_sign": {"agree": 2, "disagree": 0}, "on_each_pair's_order": {"agree": 1, "disagree": 0}}, "HSE06 against r²SCAN": {"on_each_member's_sign": {"agree": 2, "disagree": 0}, "on_each_pair's_order": {"agree": 1, "disagree": 0}, "mean_difference": -0.23, "mean_absolute_difference_as_percent_of_the_mean_size": 4.2, "mean_absolute_difference_in_changes_between_members_as_percent_of_their_mean_size": 63.0}, "PBEsol against r²SCAN": {"on_each_member's_sign": {"agree": 2, "disagree": 0}, "on_each_pair's_order": {"agree": 1, "disagree": 0}, "mean_difference": 0.355, "mean_absolute_difference_as_percent_of_the_mean_size": 6.5, "mean_absolute_difference_in_changes_between_members_as_percent_of_their_mean_size": 27.8}}}, {"quantity": "the fall in the conductivity, as a mean over directions, at 300 K with 1e20 defects per cm³, in per cent", "methods_and_checks": ["Each value is from VASP's force constants in that method, our T-matrix for one defect, and phono3py's Boltzmann equation, with our own sum over the three lowest branches. HSE06 and PBEsol take part of their force constants from r²SCAN, so the three aren't independent. Scattering by free carriers is left out, and for dopants that give them the measured added resistivity is typically four times r²SCAN's. For other impurities r²SCAN's is typically off by a factor of 1.6, either way. Both missed our pass mark of 1.5. Defects nearly always lower the conductivity, so the tally of signs says little here."], "members": [{"member": "a charge of +1", "note": "It's at 2a (0, 0, 0.1874).", "r²SCAN": 70.2, "HSE06": 70.6, "PBEsol": 71.3}, {"member": "a charge of −1", "note": "It's at 2a (0, 0, 0.1874). In r²SCAN the guest has moved 0.6 Å off the site of the C that it replaces, so it isn't a plain substitution.", "r²SCAN": 68.0, "HSE06": 69.8, "PBEsol": 69.9}], "agreement": {"margin": 1.0, "all methods": {"on_each_member's_sign": {"agree": 2, "disagree": 0}, "on_each_pair's_order": {"agree": 0, "disagree": 0, "too_close_to_tell": 1}}, "HSE06 against r²SCAN": {"on_each_member's_sign": {"agree": 2, "disagree": 0}, "on_each_pair's_order": {"agree": 0, "disagree": 0, "too_close_to_tell": 1}, "mean_difference": 1.1, "mean_absolute_difference_as_percent_of_the_mean_size": 1.6, "mean_absolute_difference_in_changes_between_members_as_percent_of_their_mean_size": 63.6}, "PBEsol against r²SCAN": {"on_each_member's_sign": {"agree": 2, "disagree": 0}, "on_each_pair's_order": {"agree": 1, "disagree": 0}, "mean_difference": 1.5, "mean_absolute_difference_as_percent_of_the_mean_size": 2.2, "mean_absolute_difference_in_changes_between_members_as_percent_of_their_mean_size": 36.4}}}, {"quantity": "the guest's mean stiffness against being moved alone, as a change in per cent from that of the atom that it replaces", "methods_and_checks": ["Each value is from VASP's force constants in that method, our T-matrix for one defect, and phono3py's Boltzmann equation, with our own sum over the three lowest branches. HSE06 and PBEsol take part of their force constants from r²SCAN, so the three aren't independent. Scattering by free carriers is left out, and for dopants that give them the measured added resistivity is typically four times r²SCAN's. For other impurities r²SCAN's is typically off by a factor of 1.6, either way. Both missed our pass mark of 1.5."], "members": [{"member": "a charge of +1", "note": "It's at 2a (0, 0, 0.1874).", "r²SCAN": -13.0, "HSE06": -18.0, "PBEsol": -15.0}, {"member": "a charge of −1", "note": "It's at 2a (0, 0, 0.1874). In r²SCAN the guest has moved 0.6 Å off the site of the C that it replaces, so it isn't a plain substitution.", "r²SCAN": -9.0, "HSE06": -13.0, "PBEsol": -11.0}], "agreement": {"margin": 2.0, "all methods": {"on_each_member's_sign": {"agree": 2, "disagree": 0}, "on_each_pair's_order": {"agree": 1, "disagree": 0}}, "HSE06 against r²SCAN": {"on_each_member's_sign": {"agree": 2, "disagree": 0}, "on_each_pair's_order": {"agree": 1, "disagree": 0}, "mean_difference": -4.5, "mean_absolute_difference_as_percent_of_the_mean_size": 40.9, "mean_absolute_difference_in_changes_between_members_as_percent_of_their_mean_size": 25.0}, "PBEsol against r²SCAN": {"on_each_member's_sign": {"agree": 2, "disagree": 0}, "on_each_pair's_order": {"agree": 1, "disagree": 0}, "mean_difference": -2.0, "mean_absolute_difference_as_percent_of_the_mean_size": 18.2, "mean_absolute_difference_in_changes_between_members_as_percent_of_their_mean_size": 0.0}}}]}